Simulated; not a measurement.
{"formula": "Ca2Ge", "space_group": "Pnma", "property": "relaxed structure and ground state", "method": {"name": "LAK", "program": "VASP 6.6.1", "in_general": "The crystal is relaxed with density functional theory in VASP, a plane-wave PAW code, using LAK, a meta-GGA functional, with spin. DFT starts from a learned potential's guess (PET-MAD or PET-OMat) where that lies near the starting structure, and from the starting structure too where the guess goes far. A few collinear magnetic orders are tried wherever a moment survives, and the relaxation keeps the starting symmetry unless such an order lowers it. All this is at 0 K, for perfectly ordered crystals, without zero-point energy, spin–orbit coupling, a Hubbard U or long-range dispersion forces. VASP gives the energies, forces and stresses, and our own optimiser moves the atoms and the cell, with the stress corrected for the finite cutoff.", "caveats": ["This is the usual orthorhombic Ca₂Ge. A hexagonal structure has also been reported, whose bonds are implausible."]}, "structure": {"cell": {"a": 7.667, "b": 4.858, "c": 9.053}, "sites": [["Ca", "4c", 0.0196, 0.25, 0.1798], ["Ca", "4c", 0.1545, 0.25, 0.5743], ["Ge", "4c", 0.2531, 0.25, 0.8957]], "relaxed_in": "LAK", "starting_structure": "a calculated one from the Materials Project", "before_relaxation": {"space_group": "Pnma", "cell": {"a": 7.649, "b": 4.851, "c": 9.014}, "sites": [["Ca", "4c", 0.0182, 0.25, 0.1783], ["Ca", "4c", 0.1544, 0.25, 0.5762], ["Ge", "4c", 0.2535, 0.25, 0.8978]]}}, "values": {"volume_Å3_per_atom": 28.1, "density_g_per_cm3": 3.01, "formation_energy_eV_per_atom": -0.596, "band_gap_eV": 0.59, "least_direct_gap_eV": 0.59, "magnetic_order": "none"}, "notes_on_the_results": {"notes": ["Relaxed Ca₂Ge: space group Pnma, 12 atoms in the primitive cell, 28.10 Å³ per atom, 3.01 g/cm³", "Neighbours: Ca1 has 5 Ge (1 at 3.13, 2 at 3.28 and 2 at 3.57 Å) and 10 Ca at 3.56 to 4.07 Å. Ca2 has 4 Ge (2 at 3.00, 1 at 3.01 and 1 at 3.09 Å) and 8 Ca at 3.56 to 3.72 Å. Ge has 9 Ca at 3.00 to 3.57 Å.", "Formation energy: −0.596 eV per atom, from fcc Ca (space group Fm-3m) and Ge (space group Fd-3m).", "Magnetism: no moments survive from a start with parallel spins.", "Band gap (LAK): 0.59 eV, direct, at Γ."]}, "run_times": {"this_calculation": ["VASP, LAK single point, 2 runs (12 atoms): 5.5 min (16 k-points, spin-polarised, light settings) and 12 min (60 k-points) on 4 vCPUs (AMD EPYC).", "The learned potential PET-OMat, finite-difference Hessian to precondition DFT's relaxation (12 atoms): 8 s on 4 vCPUs (Intel Xeon).", "VASP, LAK relaxation (12 atoms, 45 k-points, 5 steps): 6.3 min on 16 vCPUs (AMD EPYC).", "VASP, LAK single point with band energies (12 atoms, 60 k-points, bands at 91 k-points): 8.2 min on 16 vCPUs (Intel Xeon).", "Together these used 5.0 vCPU-hours."]}}